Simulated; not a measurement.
{"material": "amorphous Hf₀.₉Zn₀.₁O₁.₆₃N₀.₁₈ on GaN", "family": "amorphous insulators on GaN and silicon carbide", "design": {"channel": "GaN", "host": "Hf", "guest": "Zn", "share": 0.1, "nitrogen": 0.1}, "what": "one periodic stack of amorphous Hf₀.₉Zn₀.₁O₁.₆₃N₀.₁₈ and GaN(0001), with two interfaces", "formula": "Ga120Hf35Zn4H18N128O71", "method": "Quenched from the melt with the learned potential PET-MAD, and partly relaxed in r²SCAN with the channel's inner planes held. The barriers use this stack's line-up, HSE06 edges for the channel, and dielectric-dependent PBE0 edges for the vibrating glass. The channel is two mirrored halves, whose backs are capped with hydrogen and face each other across a gap.", "check_against_measurements": {"summary": "Barriers for holes were compared with 18 photoemission values from three groups, mostly of simple oxides on GaN. A change of insulator within one group's values was 0.63 eV off, against 1.03 eV for predicting no change, but among the metal oxides alone it was hardly better than predicting no change. Barriers for electrons failed the same check (1.6 eV off, no better than no change), and oxynitrides, the interface's own dipole and the other properties are unchecked.", "properties": {"barrier for holes": {"bar": "missed, with an error in a change of 0.63 eV, where 0.5 was allowed and predicting no change gives 1.03", "least_change_taken_as_resolved": "0.65 eV"}}, "failed": {"barrier for electrons": "an error in a change of 1.63 eV, against a bar of 0.50 and 1.60 for predicting no change"}}, "known_limit": "Against 12 measured cases on GaN and SiC, ten of this method's conduction edges were within about 0.8 eV, as often high as low. MgO's was about 3 eV too low, and that of an oxide of Al and Ti 1.5 eV too high. So a change in the barrier for electrons between insulators was no better than predicting none.", "caveats": ["By our own rule, a cell is partly crystallised if its cations' strongest Bragg peak is over half a perfect crystal's. Glassy ones have 0.15 to 0.4 of it, and some lie between.", "The hybrid's gaps of these glasses can miss those of real films by about 2 eV either way. Silica's is 9.9 eV against a measured 8.9 (Afanas'ev and Stesmans, 2000), and MgO's barriers on GaN are 2.3 eV for holes and 0.1 for electrons, against a measured 1.2 and 2.8 (Supardan and colleagues, 2019)."], "against_photoemission": "This very pair wasn't compared. In the check's HfO₂ on GaN, the barrier for holes is 0.31 eV above the median of 2 series of measurements (whose values span 1.3 eV). Nitrogen moves the valence edge, and this design may miss by another amount.", "quench_ps": 13.8, "partly_crystallised": false, "strongest_bragg_peak_of_the_cations": 0.356, "barriers_ev": {"electrons": 1.443, "holes": 0.517}, "r2scan_gap_at_one_k_point_ev": 1.943, "largest_force_left_ev_angstrom": 0.052, "structure_from_learned_potential": {"lattice_angstrom": [[9.567, 5.524, 0.0], [-9.567, 5.524, 0.0], [0.0, 0.0, 45.293]], "sites_fractional": [["Ga", 0.0054, 0.5018, 0.6205], ["Ga", 0.1698, 0.8349, 0.619], ["Ga", 0.0016, 0.0036, 0.6203], ["Ga", 0.1672, 0.3344, 0.6177], ["Ga", 0.3395, 0.6689, 0.6181], ["Ga", 0.335, 0.17, 0.6209], ["Ga", 0.4999, 0.5001, 0.6177], ["Ga", 0.6729, 0.8415, 0.619], ["Ga", 0.5003, 0.0028, 0.6209], ["Ga", 0.6641, 0.3334, 0.6196], ["Ga", 0.8355, 0.6686, 0.612], ["Ga", 0.8341, 0.171, 0.6175], ["N", 0.1702, 0.6684, 0.6054], ["N", 0.3345, 0.0031, 0.6056], ["N", 0.1687, 0.1668, 0.6056], ["N", 0.3352, 0.5016, 0.6041], ["N", 0.5041, 0.8381, 0.6052], ["N", 0.5002, 0.3338, 0.6047], ["N", 0.6686, 0.6705, 0.6054], ["N", 0.8374, 0.0053, 0.6046], ["N", 0.6651, 0.1686, 0.605], ["N", 0.8352, 0.5002, 0.6063], ["N", 0.0029, 0.8358, 0.6052], ["N", 0.001, 0.3366, 0.6042], ["Ga", 0.1671, 0.6666, 0.5623], ["Ga", 0.3344, 0.0011, 0.5625], ["Ga", 0.1675, 0.1666, 0.5624], ["Ga", 0.333, 0.5001, 0.5615], ["Ga", 0.5004, 0.8346, 0.5622], ["Ga", 0.4994, 0.3323, 0.562], ["Ga", 0.6652, 0.6672, 0.5612], ["Ga", 0.8342, 0.0009, 0.5619], ["Ga", 0.6658, 0.1662, 0.5621], ["Ga", 0.8337, 0.4978, 0.5617], ["Ga", 0.0024, 0.8358, 0.5614], ["Ga", 0.0002, 0.3337, 0.5617], ["N", 0.0, 0.5, 0.548], ["N", 0.1667, 0.8333, 0.548], ["N", 0.0, 0.0, 0.548], ["N", 0.1667, 0.3333, 0.548], ["N", 0.3333, 0.6667, 0.548], ["N", 0.3333, 0.1667, 0.548], ["N", 0.5, 0.5, 0.548], ["N", 0.6667, 0.8333, 0.548], ["N", 0.5, 0.0, 0.548], ["N", 0.6667, 0.3333, 0.548], ["N", 0.8333, 0.6667, 0.548], ["N", 0.8333, 0.1667, 0.548], ["Ga", 0.0, 0.5, 0.5048], ["Ga", 0.1667, 0.8333, 0.5048], ["Ga", 0.0, 0.0, 0.5048], ["Ga", 0.1667, 0.3333, 0.5048], ["Ga", 0.3333, 0.6667, 0.5048], ["Ga", 0.3333, 0.1667, 0.5048], ["Ga", 0.5, 0.5, 0.5048], ["Ga", 0.6667, 0.8333, 0.5048], ["Ga", 0.5, 0.0, 0.5048], ["Ga", 0.6667, 0.3333, 0.5048], ["Ga", 0.8333, 0.6667, 0.5048], ["Ga", 0.8333, 0.1667, 0.5048], ["N", 0.1667, 0.6667, 0.4907], ["N", 0.3333, 1.0, 0.4907], ["N", 0.1667, 0.1667, 0.4907], ["N", 0.3333, 0.5, 0.4907], ["N", 0.5, 0.8333, 0.4907], ["N", 0.5, 0.3333, 0.4907], ["N", 0.6667, 0.6667, 0.4907], ["N", 0.8333, 1.0, 0.4907], ["N", 0.6667, 0.1667, 0.4907], ["N", 0.8333, 0.5, 0.4907], ["N", 0.0, 0.8333, 0.4907], ["N", 1.0, 0.3333, 0.4907], ["Ga", 0.1667, 0.6667, 0.4474], ["Ga", 0.3333, 1.0, 0.4474], ["Ga", 0.1667, 0.1667, 0.4474], ["Ga", 0.3333, 0.5, 0.4474], ["Ga", 0.5, 0.8333, 0.4474], ["Ga", 0.5, 0.3333, 0.4474], ["Ga", 0.6667, 0.6667, 0.4474], ["Ga", 0.8333, 1.0, 0.4474], ["Ga", 0.6667, 0.1667, 0.4474], ["Ga", 0.8333, 0.5, 0.4474], ["Ga", 0.0, 0.8333, 0.4474], ["Ga", 1.0, 0.3333, 0.4474], ["N", 0.0, 0.5, 0.4333], ["N", 0.1667, 0.8333, 0.4333], ["N", 0.0, 0.0, 0.4333], ["N", 0.1667, 0.3333, 0.4333], ["N", 0.3333, 0.6667, 0.4333], ["N", 0.3333, 0.1667, 0.4333], ["N", 0.5, 0.5, 0.4333], ["N", 0.6667, 0.8333, 0.4333], ["N", 0.5, 0.0, 0.4333], ["N", 0.6667, 0.3333, 0.4333], ["N", 0.8333, 0.6667, 0.4333], ["N", 0.8333, 0.1667, 0.4333], ["Ga", 0.0, 0.5, 0.3901], ["Ga", 0.1667, 0.8333, 0.3901], ["Ga", 0.0, 0.0, 0.3901], ["Ga", 0.1667, 0.3333, 0.3901], ["Ga", 0.3333, 0.6667, 0.3901], ["Ga", 0.3333, 0.1667, 0.3901], ["Ga", 0.5, 0.5, 0.3901], ["Ga", 0.6667, 0.8333, 0.3901], ["Ga", 0.5, 0.0, 0.3901], ["Ga", 0.6667, 0.3333, 0.3901], ["Ga", 0.8333, 0.6667, 0.3901], ["Ga", 0.8333, 0.1667, 0.3901], ["N", 0.1667, 0.6667, 0.376], ["N", 0.3333, 1.0, 0.376], ["N", 0.1667, 0.1667, 0.376], ["N", 0.3333, 0.5, 0.376], ["N", 0.5, 0.8333, 0.376], ["N", 0.5, 0.3333, 0.376], ["N", 0.6667, 0.6667, 0.376], ["N", 0.8333, 1.0, 0.376], ["N", 0.6667, 0.1667, 0.376], ["N", 0.8333, 0.5, 0.376], ["N", 0.0, 0.8333, 0.376], ["N", 1.0, 0.3333, 0.376], ["H", 0.3333, 1.0, 0.3535], ["H", 0.1667, 0.1667, 0.3535], ["H", 0.3333, 0.5, 0.3535], ["H", 0.5, 0.8333, 0.3535], ["H", 0.6667, 0.6667, 0.3535], ["H", 0.6667, 0.1667, 0.3535], ["H", 0.8333, 0.5, 0.3535], ["H", 0.0, 0.8333, 0.3535], ["H", 1.0, 0.3333, 0.3535], ["Ga", 0.0022, 0.5005, 0.0005], ["Ga", 0.1656, 0.8306, 0.0002], ["Ga", 1.0, 0.9991, 0.9997], ["Ga", 0.1677, 0.3335, 0.9993], ["Ga", 0.333, 0.6636, 0.0004], ["Ga", 0.3332, 0.1678, 0.0008], ["Ga", 0.4975, 0.5014, 0.0], ["Ga", 0.6619, 0.8288, 0.0007], ["Ga", 0.5025, 0.997, 0.0002], ["Ga", 0.6706, 0.3339, 0.9987], ["Ga", 0.8293, 0.667, 0.0002], ["Ga", 0.833, 0.1641, 1.0], ["N", 0.166, 0.6649, 0.0148], ["N", 0.334, 0.0003, 0.0137], ["N", 0.1669, 0.1666, 0.0143], ["N", 0.3322, 0.4983, 0.0149], ["N", 0.4988, 0.8312, 0.0153], ["N", 0.5029, 0.3346, 0.0128], ["N", 0.6647, 0.6646, 0.0145], ["N", 0.8318, 0.9972, 0.0135], ["N", 0.6679, 0.1674, 0.0142], ["N", 0.8333, 0.501, 0.0134], ["N", 0.9977, 0.8307, 0.0142], ["N", 0.9998, 0.3319, 0.0134], ["Ga", 0.1668, 0.6665, 0.0575], ["Ga", 0.3336, 0.0, 0.0571], ["Ga", 0.1667, 0.1668, 0.0573], ["Ga", 0.3332, 0.5, 0.0574], ["Ga", 0.4998, 0.833, 0.0577], ["Ga", 0.5009, 0.3337, 0.0568], ["Ga", 0.6664, 0.6664, 0.0575], ["Ga", 0.8333, 0.9997, 0.057], ["Ga", 0.6668, 0.1668, 0.0572], ["Ga", 0.8332, 0.5, 0.057], ["Ga", 0.9998, 0.833, 0.0572], ["Ga", 0.0004, 0.3332, 0.057], ["N", 0.0, 0.5, 0.0715], ["N", 0.1667, 0.8333, 0.0715], ["N", 0.0, 0.0, 0.0715], ["N", 0.1667, 0.3333, 0.0715], ["N", 0.3333, 0.6667, 0.0715], ["N", 0.3333, 0.1667, 0.0715], ["N", 0.5, 0.5, 0.0715], ["N", 0.6667, 0.8333, 0.0715], ["N", 0.5, 0.0, 0.0715], ["N", 0.6667, 0.3333, 0.0715], ["N", 0.8333, 0.6667, 0.0715], ["N", 0.8333, 0.1667, 0.0715], ["Ga", 0.0, 0.5, 0.1147], ["Ga", 0.1667, 0.8333, 0.1147], ["Ga", 0.0, 0.0, 0.1147], ["Ga", 0.1667, 0.3333, 0.1147], ["Ga", 0.3333, 0.6667, 0.1147], ["Ga", 0.3333, 0.1667, 0.1147], ["Ga", 0.5, 0.5, 0.1147], ["Ga", 0.6667, 0.8333, 0.1147], ["Ga", 0.5, 0.0, 0.1147], ["Ga", 0.6667, 0.3333, 0.1147], ["Ga", 0.8333, 0.6667, 0.1147], ["Ga", 0.8333, 0.1667, 0.1147], ["N", 0.1667, 0.6667, 0.1288], ["N", 0.3333, 1.0, 0.1288], ["N", 0.1667, 0.1667, 0.1288], ["N", 0.3333, 0.5, 0.1288], ["N", 0.5, 0.8333, 0.1288], ["N", 0.5, 0.3333, 0.1288], ["N", 0.6667, 0.6667, 0.1288], ["N", 0.8333, 1.0, 0.1288], ["N", 0.6667, 0.1667, 0.1288], ["N", 0.8333, 0.5, 0.1288], ["N", 0.0, 0.8333, 0.1288], ["N", 1.0, 0.3333, 0.1288], ["Ga", 0.1667, 0.6667, 0.172], ["Ga", 0.3333, 1.0, 0.172], ["Ga", 0.1667, 0.1667, 0.172], ["Ga", 0.3333, 0.5, 0.172], ["Ga", 0.5, 0.8333, 0.172], ["Ga", 0.5, 0.3333, 0.172], ["Ga", 0.6667, 0.6667, 0.172], ["Ga", 0.8333, 1.0, 0.172], ["Ga", 0.6667, 0.1667, 0.172], ["Ga", 0.8333, 0.5, 0.172], ["Ga", 0.0, 0.8333, 0.172], ["Ga", 1.0, 0.3333, 0.172], ["N", 0.0, 0.5, 0.1862], ["N", 0.1667, 0.8333, 0.1862], ["N", 0.0, 0.0, 0.1862], ["N", 0.1667, 0.3333, 0.1862], ["N", 0.3333, 0.6667, 0.1862], ["N", 0.3333, 0.1667, 0.1862], ["N", 0.5, 0.5, 0.1862], ["N", 0.6667, 0.8333, 0.1862], ["N", 0.5, 0.0, 0.1862], ["N", 0.6667, 0.3333, 0.1862], ["N", 0.8333, 0.6667, 0.1862], ["N", 0.8333, 0.1667, 0.1862], ["Ga", 0.0, 0.5, 0.2294], ["Ga", 0.1667, 0.8333, 0.2294], ["Ga", 0.0, 0.0, 0.2294], ["Ga", 0.1667, 0.3333, 0.2294], ["Ga", 0.3333, 0.6667, 0.2294], ["Ga", 0.3333, 0.1667, 0.2294], ["Ga", 0.5, 0.5, 0.2294], ["Ga", 0.6667, 0.8333, 0.2294], ["Ga", 0.5, 0.0, 0.2294], ["Ga", 0.6667, 0.3333, 0.2294], ["Ga", 0.8333, 0.6667, 0.2294], ["Ga", 0.8333, 0.1667, 0.2294], ["N", 0.1667, 0.6667, 0.2435], ["N", 0.3333, 1.0, 0.2435], ["N", 0.1667, 0.1667, 0.2435], ["N", 0.3333, 0.5, 0.2435], ["N", 0.5, 0.8333, 0.2435], ["N", 0.5, 0.3333, 0.2435], ["N", 0.6667, 0.6667, 0.2435], ["N", 0.8333, 1.0, 0.2435], ["N", 0.6667, 0.1667, 0.2435], ["N", 0.8333, 0.5, 0.2435], ["N", 0.0, 0.8333, 0.2435], ["N", 1.0, 0.3333, 0.2435], ["H", 0.3333, 1.0, 0.266], ["H", 0.1667, 0.1667, 0.266], ["H", 0.3333, 0.5, 0.266], ["H", 0.5, 0.8333, 0.266], ["H", 0.6667, 0.6667, 0.266], ["H", 0.6667, 0.1667, 0.266], ["H", 0.8333, 0.5, 0.266], ["H", 0.0, 0.8333, 0.266], ["H", 1.0, 0.3333, 0.266], ["O", 0.833, 0.1962, 0.658], ["N", 0.5002, 0.0054, 0.6631], ["O", 0.0602, 0.2884, 0.7609], ["Hf", 0.8527, 0.1907, 0.8673], ["O", 0.5106, 0.6586, 0.8965], ["Hf", 0.5061, 0.8015, 0.866], ["O", 0.9822, 0.498, 0.9589], ["O", 0.5236, 0.4327, 0.9095], ["Hf", 0.8472, 0.3275, 0.9334], ["O", 0.3093, 0.9687, 0.9092], ["O", 0.6802, 0.3195, 0.9567], ["O", 0.9836, 0.3499, 0.8993], ["Hf", 0.8932, 0.8644, 0.8828], ["O", 0.0228, 0.002, 0.9601], ["Hf", 0.3187, 0.995, 0.6839], ["O", 0.8378, 0.8945, 0.8115], ["Hf", 0.0195, 0.6397, 0.7871], ["O", 0.6068, 0.1082, 0.8127], ["Hf", 0.845, 0.5452, 0.8656], ["O", 0.3358, 0.809, 0.7039], ["Hf", 0.6733, 0.1811, 0.6841], ["O", 0.1004, 0.5196, 0.8037], ["O", 0.9068, 0.7564, 0.8444], ["O", 0.87, 0.8392, 0.7213], ["O", 0.2942, 0.2443, 0.7581], ["O", 0.4944, 0.5116, 0.959], ["O", 0.8471, 0.3119, 0.7788], ["Hf", 0.7164, 0.3305, 0.8065], ["O", 0.4934, 0.4881, 0.6577], ["O", 0.8129, 0.6621, 0.9571], ["O", 0.2146, 0.1666, 0.9078], ["O", 0.1384, 0.987, 0.8568], ["O", 0.3608, 0.6712, 0.6592], ["O", 0.3652, 0.3208, 0.8479], ["Hf", 0.2594, 0.4198, 0.7462], ["Hf", 0.1887, 0.8423, 0.8772], ["Hf", 0.6755, 0.9821, 0.9339], ["O", 0.3805, 0.4101, 0.7126], ["N", 0.0246, 0.8283, 0.9067], ["O", 0.278, 0.0557, 0.8021], ["Hf", 0.0145, 0.3335, 0.6858], ["O", 0.345, 0.1791, 0.9572], ["Hf", 0.0496, 0.3181, 0.8048], ["O", 0.7319, 0.1538, 0.9051], ["O", 0.6526, 0.4844, 0.8437], ["O", 0.072, 0.6735, 0.745], ["Hf", 0.4046, 0.9692, 0.8109], ["Hf", 0.3199, 0.6301, 0.8043], ["O", 0.1908, 0.3402, 0.9595], ["Hf", 0.8601, 0.976, 0.6912], ["O", 0.178, 0.8344, 0.6598], ["Hf", 0.1711, 0.2184, 0.8685], ["O", 0.3247, 0.638, 0.7573], ["N", 0.8208, 0.5454, 0.7999], ["Hf", 0.048, 0.9565, 0.8165], ["Hf", 0.164, 0.9971, 0.9359], ["O", 0.6678, 0.5122, 0.7125], ["N", 0.2347, 0.9714, 0.7266], ["Hf", 0.9765, 0.6655, 0.9378], ["Zn", 0.1823, 0.6633, 0.6777], ["O", 0.5039, 0.8778, 0.9065], ["Hf", 0.7306, 0.6671, 0.8142], ["Hf", 0.3399, 0.2783, 0.8029], ["O", 0.5865, 0.6811, 0.8414], ["Hf", 0.5146, 0.3713, 0.6885], ["Zn", 0.5053, 0.1556, 0.9474], ["Hf", 0.5115, 0.5052, 0.8704], ["N", 0.2939, 0.4365, 0.7944], ["O", 0.6849, 0.0165, 0.7057], ["O", 0.1753, 0.4772, 0.7104], ["O", 0.5229, 0.2831, 0.7877], ["O", 0.5585, 0.7207, 0.713], ["O", 0.6845, 0.8601, 0.6595], ["O", 0.6404, 0.6512, 0.7754], ["O", 0.503, 0.1889, 0.7112], ["O", 0.8267, 0.1602, 0.9583], ["Hf", 0.5234, 0.8401, 0.6853], ["O", 0.3303, 0.671, 0.9606], ["O", 0.7463, 0.6502, 0.8899], ["O", 0.9825, 0.9855, 0.6597], ["O", 0.0222, 0.8312, 0.7827], ["O", 0.2419, 0.776, 0.7944], ["O", 0.3457, 0.1684, 0.6623], ["O", 0.4953, 0.8292, 0.8109], ["O", 0.6862, 0.9773, 0.8562], ["O", 0.0554, 0.6268, 0.8595], ["O", 0.0226, 0.5062, 0.661], ["O", 0.8633, 0.501, 0.9082], ["Zn", 0.3292, 0.4916, 0.6783], ["O", 0.4351, 0.9832, 0.7639], ["Hf", 0.3917, 0.1333, 0.7501], ["Hf", 0.7076, 0.9802, 0.8085], ["N", 0.1615, 0.823, 0.9583], ["O", 0.804, 0.3485, 0.8494], ["O", 0.201, 0.6869, 0.9052], ["O", 0.871, 0.1643, 0.8221], ["O", 0.1622, 0.3425, 0.6576], ["Hf", 0.1558, 0.5139, 0.8802], ["Hf", 0.6425, 0.6592, 0.93], ["Hf", 0.2816, 0.7945, 0.7467], ["O", 0.1227, 0.1672, 0.8161], ["O", 0.2697, 0.4118, 0.8933], ["O", 0.317, 0.6226, 0.8505], ["O", 0.0848, 0.3404, 0.8509], ["N", 0.5133, 0.9925, 0.9583], ["N", 0.9734, 0.1604, 0.7098], ["Hf", 0.3405, 0.8221, 0.9377], ["O", 0.832, 0.3043, 0.7118], ["O", 0.6495, 0.3294, 0.6607], ["Zn", 0.045, 0.8764, 0.739], ["O", 0.7503, 0.0144, 0.766], ["Hf", 0.8585, 0.1875, 0.7439], ["Hf", 0.6823, 0.6732, 0.7333], ["Hf", 0.3318, 0.3505, 0.9332], ["O", 0.96, 0.0782, 0.8737], ["O", 0.648, 0.8123, 0.9598], ["O", 0.3634, 0.8922, 0.8527], ["O", 0.7642, 0.8755, 0.9118]]}, "structure_after_r2scan": {"lattice_angstrom": [[9.567, 5.524, 0.0], [-9.567, 5.524, 0.0], [0.0, 0.0, 45.293]], "sites_fractional": [["Ga", 0.0037, 0.5004, 0.6205], ["Ga", 0.1677, 0.8328, 0.6192], ["Ga", 0.9992, 0.0025, 0.6212], ["Ga", 0.1656, 0.3322, 0.618], ["Ga", 0.3377, 0.6666, 0.6183], ["Ga", 0.3327, 0.1672, 0.621], ["Ga", 0.4982, 0.4977, 0.6181], ["Ga", 0.6709, 0.8391, 0.6196], ["Ga", 0.4981, 0.0003, 0.6213], ["Ga", 0.6623, 0.3312, 0.6199], ["Ga", 0.834, 0.6675, 0.6128], ["Ga", 0.8322, 0.1689, 0.6179], ["N", 0.1688, 0.6668, 0.6054], ["N", 0.3325, 0.0009, 0.6056], ["N", 0.1667, 0.1647, 0.6057], ["N", 0.3336, 0.4995, 0.6042], ["N", 0.5026, 0.8358, 0.6053], ["N", 0.4985, 0.3315, 0.6048], ["N", 0.6668, 0.6685, 0.6055], ["N", 0.8353, 0.0033, 0.6048], ["N", 0.6638, 0.1669, 0.6051], ["N", 0.8335, 0.4989, 0.6064], ["N", 0.001, 0.835, 0.6056], ["N", 0.9994, 0.3348, 0.6044], ["Ga", 0.1671, 0.6666, 0.5624], ["Ga", 0.3342, 0.0009, 0.5627], ["Ga", 0.1671, 0.1662, 0.5626], ["Ga", 0.3329, 0.4999, 0.5617], ["Ga", 0.5003, 0.8345, 0.5625], ["Ga", 0.4992, 0.332, 0.5622], ["Ga", 0.6651, 0.6672, 0.5615], ["Ga", 0.834, 0.0008, 0.5622], ["Ga", 0.6656, 0.1659, 0.5624], ["Ga", 0.8334, 0.4977, 0.562], ["Ga", 0.0022, 0.8358, 0.5618], ["Ga", 1.0, 0.3335, 0.5619], ["N", 0.0, 0.5, 0.548], ["N", 0.1667, 0.8333, 0.548], ["N", 0.0, 0.0, 0.548], ["N", 0.1667, 0.3333, 0.548], ["N", 0.3333, 0.6667, 0.548], ["N", 0.3333, 0.1667, 0.548], ["N", 0.5, 0.5, 0.548], ["N", 0.6667, 0.8333, 0.548], ["N", 0.5, 0.0, 0.548], ["N", 0.6667, 0.3333, 0.548], ["N", 0.8333, 0.6667, 0.548], ["N", 0.8333, 0.1667, 0.548], ["Ga", 0.0, 0.5, 0.5048], ["Ga", 0.1667, 0.8333, 0.5048], ["Ga", 0.0, 0.0, 0.5048], ["Ga", 0.1667, 0.3333, 0.5048], ["Ga", 0.3333, 0.6667, 0.5048], ["Ga", 0.3333, 0.1667, 0.5048], ["Ga", 0.5, 0.5, 0.5048], ["Ga", 0.6667, 0.8333, 0.5048], ["Ga", 0.5, 0.0, 0.5048], ["Ga", 0.6667, 0.3333, 0.5048], ["Ga", 0.8333, 0.6667, 0.5048], ["Ga", 0.8333, 0.1667, 0.5048], ["N", 0.1667, 0.6667, 0.4907], ["N", 0.3333, 1.0, 0.4907], ["N", 0.1667, 0.1667, 0.4907], ["N", 0.3333, 0.5, 0.4907], ["N", 0.5, 0.8333, 0.4907], ["N", 0.5, 0.3333, 0.4907], ["N", 0.6667, 0.6667, 0.4907], ["N", 0.8333, 1.0, 0.4907], ["N", 0.6667, 0.1667, 0.4907], ["N", 0.8333, 0.5, 0.4907], ["N", 0.0, 0.8333, 0.4907], ["N", 1.0, 0.3333, 0.4907], ["Ga", 0.1667, 0.6667, 0.4474], ["Ga", 0.3333, 1.0, 0.4474], ["Ga", 0.1667, 0.1667, 0.4474], ["Ga", 0.3333, 0.5, 0.4474], ["Ga", 0.5, 0.8333, 0.4474], ["Ga", 0.5, 0.3333, 0.4474], ["Ga", 0.6667, 0.6667, 0.4474], ["Ga", 0.8333, 1.0, 0.4474], ["Ga", 0.6667, 0.1667, 0.4474], ["Ga", 0.8333, 0.5, 0.4474], ["Ga", 0.0, 0.8333, 0.4474], ["Ga", 1.0, 0.3333, 0.4474], ["N", 0.0, 0.5, 0.4333], ["N", 0.1667, 0.8333, 0.4333], ["N", 0.0, 0.0, 0.4333], ["N", 0.1667, 0.3333, 0.4333], ["N", 0.3333, 0.6667, 0.4333], ["N", 0.3333, 0.1667, 0.4333], ["N", 0.5, 0.5, 0.4333], ["N", 0.6667, 0.8333, 0.4333], ["N", 0.5, 0.0, 0.4333], ["N", 0.6667, 0.3333, 0.4333], ["N", 0.8333, 0.6667, 0.4333], ["N", 0.8333, 0.1667, 0.4333], ["Ga", 0.0, 0.5, 0.3901], ["Ga", 0.1667, 0.8333, 0.3901], ["Ga", 0.0, 0.0, 0.3901], ["Ga", 0.1667, 0.3333, 0.3901], ["Ga", 0.3333, 0.6667, 0.3901], ["Ga", 0.3333, 0.1667, 0.3901], ["Ga", 0.5, 0.5, 0.3901], ["Ga", 0.6667, 0.8333, 0.3901], ["Ga", 0.5, 0.0, 0.3901], ["Ga", 0.6667, 0.3333, 0.3901], ["Ga", 0.8333, 0.6667, 0.3901], ["Ga", 0.8333, 0.1667, 0.3901], ["N", 0.1667, 0.6667, 0.376], ["N", 0.3333, 1.0, 0.376], ["N", 0.1667, 0.1667, 0.376], ["N", 0.3333, 0.5, 0.376], ["N", 0.5, 0.8333, 0.376], ["N", 0.5, 0.3333, 0.376], ["N", 0.6667, 0.6667, 0.376], ["N", 0.8333, 1.0, 0.376], ["N", 0.6667, 0.1667, 0.376], ["N", 0.8333, 0.5, 0.376], ["N", 0.0, 0.8333, 0.376], ["N", 1.0, 0.3333, 0.376], ["H", 0.3333, 1.0, 0.3535], ["H", 0.1667, 0.1667, 0.3535], ["H", 0.3333, 0.5, 0.3535], ["H", 0.5, 0.8333, 0.3535], ["H", 0.6667, 0.6667, 0.3535], ["H", 0.6667, 0.1667, 0.3535], ["H", 0.8333, 0.5, 0.3535], ["H", 0.0, 0.8333, 0.3535], ["H", 1.0, 0.3333, 0.3535], ["Ga", 0.0023, 0.5018, 0.0005], ["Ga", 0.1653, 0.8304, 0.0], ["Ga", 0.0004, 0.9998, 0.0002], ["Ga", 0.1688, 0.3346, 0.9994], ["Ga", 0.3334, 0.6647, 0.0009], ["Ga", 0.3341, 0.1689, 0.0008], ["Ga", 0.4984, 0.5021, 0.0], ["Ga", 0.662, 0.8295, 0.0008], ["Ga", 0.5026, 0.9979, 0.0006], ["Ga", 0.6704, 0.3339, 0.9986], ["Ga", 0.8299, 0.6677, 0.0004], ["Ga", 0.8334, 0.1656, 0.0003], ["N", 0.1662, 0.6653, 0.015], ["N", 0.3338, 0.001, 0.0138], ["N", 0.1678, 0.1677, 0.0145], ["N", 0.3334, 0.4993, 0.015], ["N", 0.4993, 0.8319, 0.0156], ["N", 0.5035, 0.3354, 0.013], ["N", 0.6653, 0.6654, 0.0146], ["N", 0.8321, 0.9983, 0.0137], ["N", 0.6685, 0.1685, 0.0145], ["N", 0.8331, 0.5012, 0.0135], ["N", 0.9979, 0.8311, 0.0144], ["N", 0.0007, 0.3334, 0.0134], ["Ga", 0.1667, 0.6666, 0.0575], ["Ga", 0.3334, 0.0, 0.057], ["Ga", 0.1669, 0.1671, 0.0572], ["Ga", 0.3333, 0.5, 0.0574], ["Ga", 0.4998, 0.8332, 0.0578], ["Ga", 0.501, 0.3338, 0.0567], ["Ga", 0.6665, 0.6665, 0.0575], ["Ga", 0.8332, 0.9998, 0.057], ["Ga", 0.6668, 0.1671, 0.0572], ["Ga", 0.833, 0.5, 0.0569], ["Ga", 0.9998, 0.833, 0.0572], ["Ga", 0.0005, 0.3334, 0.0569], ["N", 0.0, 0.5, 0.0715], ["N", 0.1667, 0.8333, 0.0715], ["N", 0.0, 0.0, 0.0715], ["N", 0.1667, 0.3333, 0.0715], ["N", 0.3333, 0.6667, 0.0715], ["N", 0.3333, 0.1667, 0.0715], ["N", 0.5, 0.5, 0.0715], ["N", 0.6667, 0.8333, 0.0715], ["N", 0.5, 0.0, 0.0715], ["N", 0.6667, 0.3333, 0.0715], ["N", 0.8333, 0.6667, 0.0715], ["N", 0.8333, 0.1667, 0.0715], ["Ga", 0.0, 0.5, 0.1147], ["Ga", 0.1667, 0.8333, 0.1147], ["Ga", 0.0, 0.0, 0.1147], ["Ga", 0.1667, 0.3333, 0.1147], ["Ga", 0.3333, 0.6667, 0.1147], ["Ga", 0.3333, 0.1667, 0.1147], ["Ga", 0.5, 0.5, 0.1147], ["Ga", 0.6667, 0.8333, 0.1147], ["Ga", 0.5, 0.0, 0.1147], ["Ga", 0.6667, 0.3333, 0.1147], ["Ga", 0.8333, 0.6667, 0.1147], ["Ga", 0.8333, 0.1667, 0.1147], ["N", 0.1667, 0.6667, 0.1288], ["N", 0.3333, 1.0, 0.1288], ["N", 0.1667, 0.1667, 0.1288], ["N", 0.3333, 0.5, 0.1288], ["N", 0.5, 0.8333, 0.1288], ["N", 0.5, 0.3333, 0.1288], ["N", 0.6667, 0.6667, 0.1288], ["N", 0.8333, 1.0, 0.1288], ["N", 0.6667, 0.1667, 0.1288], ["N", 0.8333, 0.5, 0.1288], ["N", 0.0, 0.8333, 0.1288], ["N", 1.0, 0.3333, 0.1288], ["Ga", 0.1667, 0.6667, 0.172], ["Ga", 0.3333, 1.0, 0.172], ["Ga", 0.1667, 0.1667, 0.172], ["Ga", 0.3333, 0.5, 0.172], ["Ga", 0.5, 0.8333, 0.172], ["Ga", 0.5, 0.3333, 0.172], ["Ga", 0.6667, 0.6667, 0.172], ["Ga", 0.8333, 1.0, 0.172], ["Ga", 0.6667, 0.1667, 0.172], ["Ga", 0.8333, 0.5, 0.172], ["Ga", 0.0, 0.8333, 0.172], ["Ga", 1.0, 0.3333, 0.172], ["N", 0.0, 0.5, 0.1862], ["N", 0.1667, 0.8333, 0.1862], ["N", 0.0, 0.0, 0.1862], ["N", 0.1667, 0.3333, 0.1862], ["N", 0.3333, 0.6667, 0.1862], ["N", 0.3333, 0.1667, 0.1862], ["N", 0.5, 0.5, 0.1862], ["N", 0.6667, 0.8333, 0.1862], ["N", 0.5, 0.0, 0.1862], ["N", 0.6667, 0.3333, 0.1862], ["N", 0.8333, 0.6667, 0.1862], ["N", 0.8333, 0.1667, 0.1862], ["Ga", 0.0, 0.5, 0.2294], ["Ga", 0.1667, 0.8333, 0.2294], ["Ga", 0.0, 0.0, 0.2294], ["Ga", 0.1667, 0.3333, 0.2294], ["Ga", 0.3333, 0.6667, 0.2294], ["Ga", 0.3333, 0.1667, 0.2294], ["Ga", 0.5, 0.5, 0.2294], ["Ga", 0.6667, 0.8333, 0.2294], ["Ga", 0.5, 0.0, 0.2294], ["Ga", 0.6667, 0.3333, 0.2294], ["Ga", 0.8333, 0.6667, 0.2294], ["Ga", 0.8333, 0.1667, 0.2294], ["N", 0.1667, 0.6667, 0.2435], ["N", 0.3333, 1.0, 0.2435], ["N", 0.1667, 0.1667, 0.2435], ["N", 0.3333, 0.5, 0.2435], ["N", 0.5, 0.8333, 0.2435], ["N", 0.5, 0.3333, 0.2435], ["N", 0.6667, 0.6667, 0.2435], ["N", 0.8333, 1.0, 0.2435], ["N", 0.6667, 0.1667, 0.2435], ["N", 0.8333, 0.5, 0.2435], ["N", 0.0, 0.8333, 0.2435], ["N", 1.0, 0.3333, 0.2435], ["H", 0.3333, 1.0, 0.266], ["H", 0.1667, 0.1667, 0.266], ["H", 0.3333, 0.5, 0.266], ["H", 0.5, 0.8333, 0.266], ["H", 0.6667, 0.6667, 0.266], ["H", 0.6667, 0.1667, 0.266], ["H", 0.8333, 0.5, 0.266], ["H", 0.0, 0.8333, 0.266], ["H", 1.0, 0.3333, 0.266], ["O", 0.8288, 0.1898, 0.6584], ["N", 0.4941, 0.9994, 0.6632], ["O", 0.0614, 0.3018, 0.7624], ["Hf", 0.8536, 0.1947, 0.8676], ["O", 0.5127, 0.6671, 0.8971], ["Hf", 0.51, 0.8108, 0.8666], ["O", 0.9814, 0.5016, 0.9592], ["O", 0.5228, 0.4432, 0.908], ["Hf", 0.8498, 0.3316, 0.9331], ["O", 0.3152, 0.9733, 0.9097], ["O", 0.6805, 0.3198, 0.9568], ["O", 0.9892, 0.3522, 0.8999], ["Hf", 0.8947, 0.868, 0.8844], ["O", 0.0252, 0.0029, 0.9607], ["Hf", 0.3122, 0.9888, 0.6841], ["O", 0.8387, 0.9026, 0.8092], ["Hf", 0.0044, 0.6005, 0.7875], ["O", 0.5997, 0.1074, 0.8123], ["Hf", 0.8407, 0.5455, 0.8641], ["O", 0.3312, 0.8051, 0.7043], ["Hf", 0.667, 0.1739, 0.6846], ["O", 0.1063, 0.5115, 0.8078], ["O", 0.9065, 0.7733, 0.8453], ["O", 0.8626, 0.8343, 0.7215], ["O", 0.2928, 0.2443, 0.7587], ["O", 0.4978, 0.5106, 0.9591], ["O", 0.8577, 0.365, 0.7762], ["Hf", 0.7162, 0.3285, 0.8084], ["O", 0.49, 0.4827, 0.6579], ["O", 0.8149, 0.6647, 0.9579], ["O", 0.2154, 0.1665, 0.9084], ["O", 0.1508, 0.9902, 0.8554], ["O", 0.3559, 0.6656, 0.6593], ["O", 0.3612, 0.3166, 0.8481], ["Hf", 0.2606, 0.4181, 0.7466], ["Hf", 0.1946, 0.8487, 0.8777], ["Hf", 0.6782, 0.986, 0.9346], ["O", 0.3781, 0.4042, 0.7127], ["N", 0.0337, 0.8372, 0.9071], ["O", 0.279, 0.0523, 0.7985], ["Hf", 0.0118, 0.3313, 0.6853], ["O", 0.3478, 0.1814, 0.9577], ["Hf", 0.0671, 0.3126, 0.8071], ["O", 0.7369, 0.1569, 0.9055], ["O", 0.6439, 0.4945, 0.8463], ["O", 0.0613, 0.6668, 0.7447], ["Hf", 0.4, 0.9608, 0.8098], ["Hf", 0.3231, 0.6291, 0.8049], ["O", 0.1946, 0.3416, 0.9598], ["Hf", 0.8558, 0.9779, 0.6926], ["O", 0.1722, 0.8294, 0.6599], ["Hf", 0.1715, 0.2139, 0.8691], ["O", 0.3189, 0.6303, 0.7577], ["N", 0.8342, 0.5476, 0.8119], ["Hf", 0.0436, 0.9466, 0.8161], ["Hf", 0.1671, 0.9991, 0.9368], ["O", 0.6655, 0.5048, 0.7116], ["N", 0.2207, 0.9605, 0.7267], ["Hf", 0.972, 0.6661, 0.9367], ["Zn", 0.1789, 0.6595, 0.6782], ["O", 0.5088, 0.8864, 0.9068], ["Hf", 0.7339, 0.6717, 0.8153], ["Hf", 0.3463, 0.2774, 0.8035], ["O", 0.5954, 0.6952, 0.8422], ["Hf", 0.5095, 0.3632, 0.6885], ["Zn", 0.5069, 0.1548, 0.9459], ["Hf", 0.4929, 0.5092, 0.8696], ["N", 0.3008, 0.4359, 0.7952], ["O", 0.6776, 0.0098, 0.7051], ["O", 0.172, 0.4735, 0.7103], ["O", 0.5321, 0.2982, 0.791], ["O", 0.5501, 0.7149, 0.7142], ["O", 0.6791, 0.8528, 0.6599], ["O", 0.6535, 0.6423, 0.7747], ["O", 0.4927, 0.1782, 0.7114], ["O", 0.8281, 0.1639, 0.9589], ["Hf", 0.5182, 0.8335, 0.6854], ["O", 0.332, 0.672, 0.9612], ["O", 0.7618, 0.6586, 0.8931], ["O", 0.9772, 0.9883, 0.6606], ["O", 0.0032, 0.8037, 0.785], ["O", 0.2321, 0.7625, 0.7943], ["O", 0.3395, 0.1617, 0.6622], ["O", 0.4973, 0.8314, 0.8092], ["O", 0.689, 0.9867, 0.8555], ["O", 0.0563, 0.6306, 0.8606], ["O", 0.0194, 0.5038, 0.6609], ["O", 0.8665, 0.5005, 0.9078], ["Zn", 0.3265, 0.4872, 0.6788], ["O", 0.4255, 0.9724, 0.7632], ["Hf", 0.3704, 0.116, 0.75], ["Hf", 0.7097, 0.9867, 0.8081], ["N", 0.1614, 0.8215, 0.9582], ["O", 0.7922, 0.3411, 0.8524], ["O", 0.2108, 0.6903, 0.9046], ["O", 0.868, 0.1822, 0.8201], ["O", 0.159, 0.3367, 0.6578], ["Hf", 0.1547, 0.5172, 0.8797], ["Hf", 0.6426, 0.6603, 0.9294], ["Hf", 0.2712, 0.7826, 0.747], ["O", 0.124, 0.162, 0.8166], ["O", 0.2711, 0.4124, 0.8933], ["O", 0.3275, 0.6168, 0.8512], ["O", 0.085, 0.3362, 0.8523], ["N", 0.5138, 0.9925, 0.959], ["N", 0.9684, 0.163, 0.7117], ["Hf", 0.3415, 0.8214, 0.938], ["O", 0.8287, 0.3073, 0.7108], ["O", 0.6445, 0.3222, 0.6607], ["Zn", 0.0296, 0.8431, 0.7409], ["O", 0.7475, 0.0417, 0.7663], ["Hf", 0.8663, 0.2117, 0.7451], ["Hf", 0.6777, 0.6652, 0.7322], ["Hf", 0.3341, 0.3522, 0.9332], ["O", 0.9601, 0.078, 0.8731], ["O", 0.6491, 0.8143, 0.9602], ["O", 0.3662, 0.8884, 0.8523], ["O", 0.7638, 0.8804, 0.9122]]}, "definitions": "The barrier for holes is the channel's valence edge less the insulator's, and that for electrons is the insulator's conduction edge less the channel's. By our own rule, the glass's valence edge passes over one filled level for every 20 anions, which in oxides usually puts it 0.2 to 0.7 eV under the highest, and with nitrogen can put it further. Its conduction edge passes over up to as many empty levels that are spread over fewer than ten atoms.", "run_times": ["r²SCAN and HSE06 on the channel's crystal (4 atoms): 11 s on 16 vCPUs (Intel Xeon).", "melt, quench and vibrations of the glass with PET-MAD, 6 runs (104 atoms): 1,838 to 2,711 s each on 4 vCPUs (AMD EPYC).", "r²SCAN relaxation of the glass in the DFT code, 6 runs (104 atoms): 226 to 675 s each on 16 vCPUs (AMD EPYC, Intel Xeon).", "levels of the glass in the DFT code, once with HSE06 and twice with dielectric-dependent PBE0, 6 runs (104 atoms): 447 to 1,180 s each on 16 vCPUs (AMD EPYC, Intel Xeon).", "melt and quench of the insulator on the channel with PET-MAD, 10 runs (286 atoms): 739 to 1,872 s each on 16 vCPUs (AMD EPYC, Intel Xeon).", "r²SCAN relaxation of the stack in the DFT code, 10 runs (376 atoms): 419 to 1,129 s each on 16 vCPUs (AMD EPYC, Intel Xeon)."]}